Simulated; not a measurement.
{"formula": "Cs2Hg3I8", "space_group": "Cm", "property": "relaxed structure and ground state", "method": {"name": "SCAN", "program": "VASP 6.6.1", "in_general": "The crystal is relaxed with density functional theory in VASP, a plane-wave PAW code, using SCAN, a meta-GGA functional, with spin. DFT starts from a learned potential's guess (PET-MAD or PET-OMat) where that lies near the starting structure, and from the starting structure too where the guess goes far. A few collinear magnetic orders are tried wherever a moment survives, and the relaxation keeps the starting symmetry unless such an order lowers it. All this is at 0 K, for perfectly ordered crystals, without zero-point energy, spin–orbit coupling, a Hubbard U or long-range dispersion forces. VASP gives the energies, forces and stresses, and our own optimiser moves the atoms and the cell, with the stress corrected for the finite cutoff.", "caveats": ["Spin–orbit coupling, which is left out, may narrow this gap. In our tests on 207 iodides, pooled over methods from PBE and r²SCAN to hybrids and G₀W₀, it took 0.2 eV off the gap in the median, and up to 0.5."]}, "structure": {"cell": {"a": 7.455, "b": 22.216, "c": 7.803, "beta": 109.77}, "sites": [["Cs", "4b", 0, 0.1334, 0], ["Hg", "2a", 0.195, 0, 0.5399], ["Hg", "4b", 0.3609, 0.1916, 0.6316], ["I", "2a", 0.3026, 0, 0.9049], ["I", "2a", 0.8642, 0, 0.2603], ["I", "4b", 0.0032, 0.3081, 1.0019], ["I", "4b", 0.4478, 0.3051, 0.4933], ["I", "4b", 0.4479, 0.0944, 0.4501]], "relaxed_in": "SCAN", "starting_structure": "a calculated one from the Materials Project", "before_relaxation": {"space_group": "Cm", "cell": {"a": 7.494, "b": 22.362, "c": 7.89, "beta": 109.2}, "sites": [["Cs", "4b", 0, 0.1328, 0], ["Hg", "2a", 0.2146, 0, 0.5385], ["Hg", "4b", 0.3611, 0.1924, 0.6295], ["I", "2a", 0.3013, 0, 0.9017], ["I", "2a", 0.8767, 0, 0.2675], ["I", "4b", 0.0023, 0.3075, 0.9974], ["I", "4b", 0.451, 0.306, 0.4931], ["I", "4b", 0.4538, 0.0957, 0.4472]]}}, "values": {"volume_Å3_per_atom": 46.78, "density_g_per_cm3": 5.14, "formation_energy_eV_per_atom": -0.77, "band_gap_eV": 2.01, "least_direct_gap_eV": 2.01, "magnetic_order": "none"}, "notes_on_the_results": {"notes": ["Relaxed Cs₂Hg₃I₈: space group Cm, 13 atoms in the primitive cell, 46.78 Å³ per atom, 5.14 g/cm³", "Neighbours: Cs has 8 I at 3.88 to 4.22 Å [1 more I at 4.91 Å]. Hg1 has 4 I (1 at 2.68, 1 at 2.69 and 2 at 3.06 Å, the nearest two 136° apart) [HgI₄, with angles of 87, 105, 106 and 136°]. Hg2 has 4 I (1 at 2.72, 1 at 2.78 and 2 at 2.90 Å) [HgI₄ tetrahedron, angles 100 to 118°]. I1 and I2 have 1 Hg at 2.68 to 2.69 Å and 2 Cs at 3.91 to 3.94 Å. I3 has 1 Hg at 2.72 Å and 3 Cs (1 at 3.88, 1 at 3.93 and 1 at 3.97 Å). I4 has 2 Hg at 2.90 Å (103° apart) and 2 Cs at 4.08 and 4.22 Å. I5 has 2 Hg at 2.78 and 3.06 Å (99° apart) and 1 Cs at 4.04 Å.", "Formation energy: −0.770 eV per atom, from bcc Cs (space group Im-3m), simple cubic Hg (space group Pm-3m; SCAN puts this form 1 meV per atom lower than α-Hg) and solid I₂ (space group Cmce).", "Magnetism: no moments survive from a start with parallel spins.", "Band gap (SCAN): 2.01 eV, direct, at Γ. Spin–orbit coupling, which is left out, may narrow this gap. In our tests on 207 iodides, pooled over methods from PBE and r²SCAN to hybrids and G₀W₀, it took 0.2 eV off the gap in the median, and up to 0.5."]}, "run_times": {"this_calculation": ["VASP, SCAN single point (13 atoms, 12 k-points, spin-polarised, light settings): 6.5 min on 4 vCPUs (Intel Xeon).", "The learned potential PET-OMat, finite-difference Hessian to precondition DFT's relaxation, 2 runs (13 atoms): 8 to 10 s each on 4 vCPUs (Intel Xeon).", "VASP, SCAN relaxation, 2 runs (13 atoms): 11 min (40 k-points, 3 steps) and 15 min (12 k-points, 8 steps) on 16 vCPUs (AMD EPYC).", "VASP, SCAN single point with band energies (13 atoms, 15 k-points, bands at 58 k-points): 8.1 min on 16 vCPUs (AMD EPYC).", "Together these used 9.6 vCPU-hours."]}}